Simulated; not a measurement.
{"material": "amorphous Ga₀.₈Nd₀.₂O₁.₅ on monolayer WSe₂", "family": "amorphous insulators on monolayer channels", "design": {"channel": "WSe2", "host": "Ga", "guest": "Nd", "share": 0.2, "nitrogen": 0}, "what": "one cell of amorphous Ga₀.₈Nd₀.₂O₁.₅", "formula": "Ga37Nd9O69", "method": "Quenched from the melt with the learned potential PET-MAD, which also gave the vibrations, and relaxed with its cell in r²SCAN (our DFT code). The gap with vibrations is from one snapshot, so its difference from the gap at rest is noisy. A gap is at Γ. It passes over one filled level for every 20 anions, and up to as many empty ones that are spread over fewer than ten atoms. The optical permittivity is from r²SCAN in VASP.", "check_against_measurements": {"summary": "This method failed its check, against 20 barriers for holes by photoemission on MoS₂ and WS₂ of one or more layers. A change of insulator was 1.31 eV off (root mean square), where 0.5 was allowed and predicting no change gives 1.28. The values were 1.0 eV off, and the worst, one each of TiO₂ and ZnO, 2.5 eV. Three changes of channel on silica were 0.95 eV off, against 0.57. Six conduction edges by internal photoemission were from 0.4 eV too low to 1.4 eV too high. These figures are from before hydrogen was tethered to the anions in the melt. The channel's gap, which the barrier for electrons subtracts, is unchecked, as are the density, the permittivity and the bonds.", "properties": {}}, "known_limit": "Where our DFT code holds a lanthanide's 4f shell in the core, it uses pslibrary's PAW files with an added f projector. That projector was set by agreement with VASP, so a repeat in VASP isn't wholly independent.", "caveats": ["The learned potential treated Nd as La. DFT has Nd with its 4f shell in the core, so the edges leave out any 4f levels.", "By our own rule, a cell is partly crystallised if its cations' strongest Bragg peak is over half a perfect crystal's. Glassy ones have 0.15 to 0.4 of it, and some lie between.", "The hybrid's gaps of these glasses can miss those of real films by about 2 eV either way. Silica's is 9.9 eV against a measured 8.9 (Afanas'ev and Stesmans, 2000)."], "quench_ps": 13.8, "partly_crystallised": false, "density_g_cm3": 5.326, "optical_permittivity_zz": 3.437, "gap_ev": {"r2scan": 3.088, "hse06": 4.202, "dielectric_dependent_pbe0": 5.338, "dielectric_dependent_pbe0_with_vibrations": 5.314}, "cations": {"Ga": {"anions_around": 4.351, "median_bond_angstrom": 1.868}, "Nd": {"anions_around": 7.444, "median_bond_angstrom": 2.48}}, "largest_force_left_ev_angstrom": 0.022, "structure_from_learned_potential": {"lattice_angstrom": [[11.667, 0.0, 0.0], [0.0, 11.667, 0.0], [0.0, 0.0, 11.667]], "sites_fractional": [["O", 0.8508, 0.5628, 0.7726], ["Ga", 0.7946, 0.881, 0.0694], ["Ga", 0.4415, 0.4409, 0.4623], ["O", 0.9369, 0.3152, 0.5068], ["O", 0.624, 0.4989, 0.8529], ["O", 0.5784, 0.1009, 0.9398], ["O", 0.7512, 0.3045, 0.8465], ["Ga", 0.8108, 0.4747, 0.3179], ["O", 0.3216, 0.7315, 0.9218], ["O", 0.3365, 0.8831, 0.3474], ["O", 0.6589, 0.8705, 0.9822], ["O", 0.8921, 0.1301, 0.6655], ["O", 0.8313, 0.0237, 0.1164], ["O", 0.4634, 0.4801, 0.6123], ["O", 0.557, 0.6686, 0.9999], ["Ga", 0.0038, 0.4703, 0.4925], ["Nd", 0.1383, 0.7628, 0.5242], ["O", 0.1246, 0.9639, 0.485], ["O", 0.109, 0.4258, 0.6063], ["Nd", 0.422, 0.1104, 0.0563], ["Ga", 0.321, 0.855, 0.0186], ["Ga", 0.047, 0.7861, 0.9984], ["Ga", 0.8572, 0.2209, 0.4051], ["Nd", 0.7073, 0.6959, 0.8295], ["Ga", 0.5653, 0.7961, 0.1036], ["O", 0.3093, 0.3011, 0.72], ["Ga", 0.7951, 0.4541, 0.8702], ["Ga", 0.5407, 0.58, 0.2749], ["Ga", 0.1978, 0.8468, 0.2565], ["O", 0.0528, 0.9469, 0.9553], ["O", 0.6963, 0.5903, 0.3022], ["O", 0.1429, 0.7159, 0.3251], ["O", 0.9326, 0.2429, 0.038], ["O", 0.1049, 0.0411, 0.7408], ["O", 0.4382, 0.5854, 0.3934], ["Ga", 0.6196, 0.0796, 0.5531], ["O", 0.5904, 0.3411, 0.0259], ["O", 0.6269, 0.1648, 0.6889], ["O", 0.2562, 0.1227, 0.3338], ["Ga", 0.4413, 0.632, 0.8959], ["O", 0.7622, 0.5403, 0.0171], ["Ga", 0.7725, 0.1785, 0.7527], ["O", 0.0133, 0.3163, 0.7783], ["O", 0.0474, 0.203, 0.2826], ["Ga", 0.4034, 0.6219, 0.6406], ["O", 0.7317, 0.706, 0.6198], ["O", 0.3327, 0.031, 0.566], ["O", 0.3786, 0.7523, 0.5398], ["Ga", 0.0263, 0.3122, 0.9366], ["Ga", 0.2302, 0.3281, 0.5906], ["Ga", 0.8604, 0.6766, 0.5354], ["Ga", 0.1803, 0.0472, 0.6057], ["O", 0.5096, 0.0998, 0.4289], ["O", 0.1999, 0.4985, 0.1633], ["O", 0.194, 0.8191, 0.0997], ["Ga", 0.9984, 0.2445, 0.6378], ["O", 0.5346, 0.9375, 0.6248], ["Ga", 0.0938, 0.0733, 0.3684], ["Ga", 0.3625, 0.0398, 0.4078], ["O", 0.8568, 0.5304, 0.4586], ["O", 0.1473, 0.1773, 0.941], ["Nd", 0.7395, 0.1989, 0.0463], ["Nd", 0.0511, 0.5308, 0.7694], ["O", 0.4487, 0.9029, 0.0914], ["O", 0.3486, 0.3182, 0.1365], ["Ga", 0.1666, 0.0294, 0.8819], ["Ga", 0.2876, 0.4445, 0.0459], ["O", 0.2493, 0.6245, 0.6942], ["O", 0.3053, 0.9865, 0.9321], ["O", 0.3974, 0.4882, 0.9385], ["O", 0.5681, 0.1933, 0.2003], ["O", 0.7069, 0.1879, 0.4589], ["Ga", 0.5957, 0.2197, 0.3548], ["O", 0.0908, 0.9589, 0.2559], ["Ga", 0.911, 0.5517, 0.0707], ["O", 0.1003, 0.4886, 0.3707], ["Ga", 0.6566, 0.9853, 0.8703], ["O", 0.7099, 0.8066, 0.1839], ["O", 0.0223, 0.6629, 0.0968], ["Nd", 0.2006, 0.3285, 0.2934], ["O", 0.3128, 0.3518, 0.4614], ["O", 0.7879, 0.3199, 0.2955], ["O", 0.7955, 0.0713, 0.8729], ["Nd", 0.0197, 0.0837, 0.1151], ["O", 0.1758, 0.3972, 0.935], ["Ga", 0.0877, 0.5871, 0.2396], ["O", 0.3886, 0.2356, 0.9159], ["O", 0.847, 0.7858, 0.4092], ["Ga", 0.4446, 0.7617, 0.3881], ["O", 0.1365, 0.1965, 0.5656], ["Ga", 0.8789, 0.9374, 0.4803], ["O", 0.9516, 0.4583, 0.9475], ["O", 0.9516, 0.8538, 0.5945], ["O", 0.498, 0.7282, 0.2366], ["O", 0.9309, 0.5137, 0.2206], ["O", 0.5135, 0.497, 0.1505], ["Ga", 0.6558, 0.8399, 0.5886], ["Ga", 0.5039, 0.3401, 0.1687], ["Ga", 0.3882, 0.8927, 0.6259], ["Ga", 0.713, 0.7518, 0.3314], ["O", 0.0842, 0.7316, 0.8501], ["Ga", 0.2299, 0.7452, 0.7951], ["O", 0.7111, 0.8876, 0.7573], ["O", 0.5968, 0.7922, 0.4346], ["Nd", 0.9242, 0.9389, 0.7759], ["O", 0.4893, 0.6879, 0.7563], ["O", 0.5265, 0.3651, 0.3476], ["O", 0.9257, 0.0706, 0.4094], ["Nd", 0.5223, 0.3246, 0.8054], ["Ga", 0.2498, 0.2759, 0.8613], ["O", 0.8828, 0.8012, 0.9651], ["O", 0.0052, 0.6258, 0.5807], ["Ga", 0.6024, 0.5043, 0.0156], ["O", 0.2529, 0.8678, 0.7016], ["O", 0.7327, 0.9665, 0.5311]]}, "structure_after_r2scan": {"lattice_angstrom": [[11.594, -0.043, -0.023], [-0.043, 11.506, -0.186], [-0.023, -0.186, 11.647]], "sites_fractional": [["O", 0.8492, 0.5647, 0.7728], ["Ga", 0.7937, 0.8838, 0.0699], ["Ga", 0.4407, 0.4405, 0.4555], ["O", 0.9348, 0.313, 0.51], ["O", 0.6218, 0.4925, 0.8482], ["O", 0.5805, 0.1068, 0.9252], ["O", 0.7533, 0.3008, 0.8524], ["Ga", 0.8096, 0.4727, 0.3146], ["O", 0.3229, 0.7366, 0.9195], ["O", 0.337, 0.8876, 0.3465], ["O", 0.6577, 0.8727, 0.9817], ["O", 0.8964, 0.1199, 0.6683], ["O", 0.8276, 0.0315, 0.1187], ["O", 0.4613, 0.4812, 0.6056], ["O", 0.5576, 0.6694, 0.9966], ["Ga", 0.0042, 0.4667, 0.4952], ["Nd", 0.1398, 0.7561, 0.5288], ["O", 0.1247, 0.9537, 0.4848], ["O", 0.1128, 0.4243, 0.6079], ["Nd", 0.4316, 0.1129, 0.049], ["Ga", 0.3206, 0.8573, 0.0261], ["Ga", 0.0471, 0.7878, 0.0039], ["Ga", 0.8709, 0.2183, 0.3921], ["Nd", 0.7015, 0.6913, 0.8255], ["Ga", 0.5652, 0.7993, 0.1043], ["O", 0.3137, 0.2999, 0.7165], ["Ga", 0.7945, 0.4547, 0.8688], ["Ga", 0.5413, 0.5833, 0.272], ["Ga", 0.1947, 0.8492, 0.261], ["O", 0.0516, 0.9522, 0.9667], ["O", 0.6975, 0.5913, 0.2984], ["O", 0.1413, 0.7181, 0.3308], ["O", 0.9315, 0.2525, 0.0414], ["O", 0.1033, 0.0364, 0.7479], ["O", 0.4347, 0.5848, 0.3866], ["Ga", 0.6271, 0.0821, 0.5455], ["O", 0.5861, 0.336, 0.0235], ["O", 0.6336, 0.1719, 0.6821], ["O", 0.2499, 0.1274, 0.3402], ["Ga", 0.4389, 0.6319, 0.8934], ["O", 0.758, 0.5382, 0.0168], ["Ga", 0.7776, 0.1747, 0.7536], ["O", 0.0091, 0.3197, 0.7771], ["O", 0.0331, 0.2082, 0.2944], ["Ga", 0.4017, 0.6235, 0.6377], ["O", 0.7258, 0.6995, 0.6185], ["O", 0.3327, 0.0356, 0.5676], ["O", 0.3759, 0.7531, 0.5372], ["Ga", 0.0254, 0.3169, 0.9364], ["Ga", 0.2325, 0.3239, 0.5879], ["Ga", 0.8595, 0.673, 0.5394], ["Ga", 0.1785, 0.0383, 0.6113], ["O", 0.5121, 0.1027, 0.426], ["O", 0.199, 0.4951, 0.1666], ["O", 0.1954, 0.8123, 0.1039], ["Ga", 0.997, 0.2401, 0.637], ["O", 0.5373, 0.9405, 0.6288], ["Ga", 0.0927, 0.0719, 0.3741], ["Ga", 0.3616, 0.0462, 0.4096], ["O", 0.856, 0.5261, 0.4573], ["O", 0.143, 0.1865, 0.9443], ["Nd", 0.7402, 0.203, 0.0422], ["Nd", 0.05, 0.5319, 0.7691], ["O", 0.4515, 0.9107, 0.0939], ["O", 0.3455, 0.3129, 0.1372], ["Ga", 0.1642, 0.0349, 0.8904], ["Ga", 0.2889, 0.4439, 0.0475], ["O", 0.246, 0.6285, 0.6915], ["O", 0.301, 0.9894, 0.9433], ["O", 0.3995, 0.4877, 0.9408], ["O", 0.571, 0.1888, 0.1923], ["O", 0.718, 0.1806, 0.4476], ["Ga", 0.6064, 0.217, 0.3467], ["O", 0.0922, 0.9661, 0.2486], ["Ga", 0.9072, 0.5553, 0.0714], ["O", 0.0989, 0.4858, 0.3716], ["Ga", 0.6591, 0.9825, 0.8674], ["O", 0.711, 0.811, 0.1857], ["O", 0.0176, 0.6687, 0.1035], ["Nd", 0.1982, 0.3288, 0.292], ["O", 0.3093, 0.3505, 0.455], ["O", 0.7855, 0.315, 0.2874], ["O", 0.7994, 0.0699, 0.8751], ["Nd", 0.0111, 0.0916, 0.1188], ["O", 0.1765, 0.4061, 0.9301], ["Ga", 0.0853, 0.5862, 0.2428], ["O", 0.3843, 0.2317, 0.9119], ["O", 0.8509, 0.7821, 0.4138], ["Ga", 0.4428, 0.7645, 0.3856], ["O", 0.1356, 0.1885, 0.5679], ["Ga", 0.8858, 0.9345, 0.4905], ["O", 0.9531, 0.4655, 0.9446], ["O", 0.9539, 0.848, 0.6045], ["O", 0.495, 0.7303, 0.2327], ["O", 0.9301, 0.512, 0.2186], ["O", 0.5089, 0.4964, 0.1479], ["Ga", 0.6566, 0.839, 0.5914], ["Ga", 0.5031, 0.3388, 0.1704], ["Ga", 0.3897, 0.8972, 0.6236], ["Ga", 0.7166, 0.7548, 0.3322], ["O", 0.083, 0.736, 0.8511], ["Ga", 0.2289, 0.7523, 0.7949], ["O", 0.7167, 0.8815, 0.7569], ["O", 0.5966, 0.7929, 0.4335], ["Nd", 0.9273, 0.9324, 0.7859], ["O", 0.491, 0.6877, 0.7563], ["O", 0.5295, 0.3615, 0.343], ["O", 0.9309, 0.0634, 0.415], ["Nd", 0.5278, 0.3095, 0.8083], ["Ga", 0.2495, 0.2805, 0.8568], ["O", 0.8821, 0.8031, 0.9636], ["O", 0.0049, 0.6215, 0.5856], ["Ga", 0.5956, 0.5019, 0.0111], ["O", 0.2524, 0.8715, 0.6979], ["O", 0.7361, 0.9637, 0.5333]]}, "run_times": ["r²SCAN and HSE06 on the channel in our DFT code, 2 runs (3 to 12 atoms): 24 to 45 s each on 16 vCPUs (AMD EPYC, Intel Xeon).", "melt, quench and vibrations of the glass with PET-MAD, 6 runs (115 atoms): 2,088 to 3,039 s each on 4 vCPUs (AMD EPYC).", "r²SCAN relaxation of the glass in our DFT code, 6 runs (115 atoms): 258 to 354 s each on 16 vCPUs (AMD EPYC, Intel Xeon).", "levels of the glass in our DFT code, once with HSE06 and twice with dielectric-dependent PBE0, 6 runs (115 atoms): 352 to 759 s each on 16 vCPUs (AMD EPYC, Intel Xeon).", "melt and quench of the film with PET-MAD, 16 runs (147 atoms): 2,520 to 6,154 s each on 4 vCPUs (AMD EPYC).", "relaxation of the sheet on the film with PET-MAD and D3, 16 runs (183 atoms): 361 to 1,221 s each on 4 vCPUs (AMD EPYC, Intel Xeon).", "r²SCAN+rVV10 relaxation of the stack in our DFT code, 16 runs (183 atoms): 110 to 322 s each on 16 vCPUs (AMD EPYC, Intel Xeon)."]}